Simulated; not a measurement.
{"formula": "Sr2MgIn3Al4", "space_group": "P-4m2", "property": "optical response and colour of a metal", "method": {"name": "r²SCAN", "program": "dft", "known_error": "In our tests on 21 metals, its reflectance near 633 nm missed the measured one by 4 percentage points in the median, but by 19 to 28 in copper, TiN and AuAl₂, and in an earlier test by 38 in VN."}, "notes": ["The spectrum is that of independent particles, without local fields or spin–orbit coupling. The free electrons' damping isn't calculated, but taken as 0.1 eV. The transitions between bands are smeared by 0.1 eV, and their lifetimes, which would smooth peaks and dips, are left out.", "A reflectance is a flat surface's at normal incidence, and the colour is that of its mirror reflection in daylight. They and ε are means over polarisations. The film is free-standing and has that mean ε, and the sunlight is AM1.5G. The sphere is far smaller than the wavelength, and a value for a range is a mean over photon energy.", "The lowest plasmon is taken as the first energy at which ε₁ rises through zero with an ε₂ under 2, or under 5 if that zero is sharp. The strongest peak of energy loss can lie far higher. Over 8 eV ε₁ often grazes zero, so the plasmon can be many eV wide, and another zero could have counted. Its energy hasn't been tested against measurement."], "values": {"unscreened_plasma_energy_of_free_electrons_eV": 3.82, "least_unscreened_plasma_energy_over_polarisations_eV": 1.69, "polarisation_of_plasmon_and_onset": "across c", "lowest_plasmon_eV": 11.79, "interband_onset_eV": null, "reflectance_percent": {"450 nm": 62, "550 nm": 58, "633 nm": 62, "650 nm": 61}, "permittivity_at_633_nm": {"ε1": 1.4, "ε2": 35}, "interband_ε2": {"0.5 eV": 35, "0.75 eV": 24, "1 eV": 15, "1.25 eV": 22, "1.5 eV": 23, "2 eV": 33, "3 eV": 20, "5 eV": 3.9}, "colour_CIELAB": {"L*": 82, "a*": 3, "b*": -2, "C*": 4}, "sunlight_absorbed_by_an_opaque_piece_percent": 41, "daylight_through_a_10_nm_film_percent": 15, "width_of_hyperbolic_range_eV": 0.08, "absorption_of_a_small_sphere_in_water_um2_per_um3": {"400 to 700 nm": 9.9, "700 to 1350 nm": 4.8}, "mean_interband_ε2_from_800_to_2500_nm": 22}, "structure": {"cell": {"a": 4.596, "c": 11.861}, "sites": [["Sr", "2g", 0, 0.5, 0.2538], ["Mg", "1a", 0, 0, 0], ["In", "1b", 0.5, 0.5, 0], ["In", "2g", 0, 0.5, 0.6349], ["Al", "1c", 0.5, 0.5, 0.5], ["Al", "1d", 0, 0, 0.5], ["Al", "2g", 0, 0.5, 0.8617]], "relaxed_in": "r²SCAN", "starting_structure": "a calculated one from the Alexandria database"}, "ground_state": {"method": "r²SCAN", "program": "dft", "energy_above_hull_meV_per_atom": 53, "magnetic_order": "none"}, "notes_on_the_results": {"notes": ["The free electrons' plasma energy is 3.82 eV (4.5 across c and 1.7 along c). The plasmon is given for light polarised across c, where the crystal conducts best. That polarisation's ε₁ first rises through zero at 1.10 eV, but with an ε₂ of 14 that is too damped to count as a plasmon. The lowest zero that is sharp, or has little loss, is the plasmon at 11.79 eV.", "Up to 8 eV, the mean ε₂ of the transitions between bands has a local peak of 37 at 1.9 eV. For light polarised across c, the ε₂ of the transitions between bands is already over 1 at 0.3 eV, the lowest energy that is looked at, so no onset is given. A clear window, in which it stays under 1 just above the plasmon, is looked for only where the plasmon lies under 5 eV.", "Between 0.5 and 5 eV, a small sphere of it in water absorbs with its most prominent peak at 1.05 eV, where its cross-section for each volume is 6.0 μm² per μm³ and ε is −2.7 + 14i for the polarisation that absorbs most. By 5 eV that cross-section has risen further, to 101. The sphere's plasmon needs ε₁ near −3.5 and a small ε₂.", "From 0.3 eV, the lowest energy that is looked at, to 0.38 eV the crystal is hyperbolic: ε₁ is negative for one polarisation and positive for another, and in both larger in size than ε₂. The loss matters least at 0.32 eV, where ε is −168 + 107i across c and 35 + 30i along c. Its upper end is set by the positive ε₁, and just beyond it ε is 38 + 40i along c."]}, "run_times": {"this_property": ["r²SCAN single point with independent-particle optics (10 atoms, 256 k-points, 128-point k-mesh for the optics, 121 bands, k·p interpolation between the k-points): 93 s on 4 vCPUs (AMD EPYC)."]}}